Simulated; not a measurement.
{"formula": "Fe3IrP2", "space_group": "Pmc2_1", "property": "altermagnetism and spin splitting", "method": {"name": "r²SCAN", "program": "dft", "known_error": "Its classing of a given order agreed with a second analysis for all 137 antiferromagnets in our tests, so it is as sure as the calculated order and structure."}, "notes": ["The values leave out spin–orbit coupling.", "The remaining notes are on the crystal's structure and ground state.", "r²SCAN puts the magnetic metals Cr, Fe and Co too low in energy beside many of their compounds, so one that has been made can seem unstable, most of all where that element is among its competing phases.", "r²SCAN can give a metal moments that are too large, or that the real one lacks, and can choose the wrong order."], "values": {"is_altermagnet": false, "largest_spin_moment_within_a_sphere_μB": 2.53, "best_other_order_less_best_altermagnet_meV_per_magnetic_atom": -131}, "structure": {"cell": {"a": 3.683, "b": 6.557, "c": 5.72}, "sites": [["Fe", "2a", 0, 0.0806, 0], ["Fe", "2a", 0, 0.3178, 0.3916], ["Fe", "2b", 0.5, 0.1851, 0.674], ["Ir", "2b", 0.5, 0.4096, 0.0576], ["P", "2a", 0, 0.3608, 0.772], ["P", "2b", 0.5, 0.122, 0.2986]], "relaxed_in": "r²SCAN", "starting_structure": "a calculated one, made by putting other elements into a structure from the Materials Project or the Crystallography Open Database and relaxing it with the learned potential PET-OMat"}, "ground_state": {"method": "r²SCAN", "program": "dft", "energy_above_hull_meV_per_atom": 129, "magnetic_order": "antiferromagnetic"}, "notes_on_the_results": {"notes": ["In the calculated order, spins are parallel out to 3.05 Å, and opposed in all of the Fe1–Fe1 pairs at 3.68 Å and in all of the Fe2–Fe2 pairs at 3.68 Å. An element's sites are numbered as they come in the structure. The real crystal's pattern can be another.", "It isn't an altermagnet, since a translation takes one spin's atoms to the other's, which makes the two spins' bands the same at every k-point. Of the orders that were searched, the best altermagnet lies 131 meV per magnetic atom higher. That compares the best order of each sort on the structure and k-points of the search's rougher runs, and so leaves out what each gains by relaxing."]}}